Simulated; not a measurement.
{"formula": "Ni3(O2)4", "space_group": "R-3", "property": "Raman spectrum", "method": {"name": "harmonic modes at Γ, from force constants by displacements in r²SCAN+U", "program": "The DFT code, with our own scripts for the modes and their symmetries", "known_error": "In our tests on 8 metals, half of 23 measured Raman lines were met within 2.1%, but three were 13 to 15% off."}, "notes": ["Only a few kinds of bond are examined in naming a mode's motion, so it may also stretch others.", "The lines' areas aren't calculated.", "The magnetic order has less symmetry than the atoms, and the modes are averaged over its domains, so any splitting that it causes is left out.", "Scattering by magnons is left out.", "The k-points can move a metal's low modes far: in our tests a denser mesh raised one by half in one metal, and made a large imaginary one real in another.", "Wavevectors q are in the reciprocal axes of the conventional cell.", "The remaining notes are on the crystal's structure and ground state.", "r²SCAN+U can choose the wrong magnetic order, or give one to a crystal that really has none."], "caution": "Some of these results are doubtful; see the notes after them.", "values": {"lines_allowed_by_symmetry": 8, "strongest_line_cm-1": null, "strongest_line_percent_of_area": null, "strongest_line_efficiency_1e-9_per_cm_per_sr": null, "total_efficiency_1e-9_per_cm_per_sr": null, "lines": [{"frequency_cm-1": 356, "symmetry": "Eg", "kinetic_energy_and_motion": "O 100%; turns O₂ groups"}, {"frequency_cm-1": 366, "symmetry": "Ag", "kinetic_energy_and_motion": "O 100%; turns O₂ groups"}, {"frequency_cm-1": 492, "symmetry": "Eg", "kinetic_energy_and_motion": "O 100%; turns O₂ groups"}, {"frequency_cm-1": 517, "symmetry": "Ag", "kinetic_energy_and_motion": "O 100%; turns O₂ groups"}, {"frequency_cm-1": 532, "symmetry": "Eg", "kinetic_energy_and_motion": "O 100%; turns O₂ groups"}, {"frequency_cm-1": 881, "symmetry": "Ag", "kinetic_energy_and_motion": "O 100%; stretches O–O"}, {"frequency_cm-1": 886, "symmetry": "Eg", "kinetic_energy_and_motion": "O 100%; stretches O–O"}, {"frequency_cm-1": 1005, "symmetry": "Ag", "kinetic_energy_and_motion": "O 100%; stretches O–O"}], "optical_modes_by_where_symmetry_allows_them": {"Raman": "4Ag + 4Eg", "infrared": "6Au + 6Eu"}}, "structure": {"cell": {"a": 6.67, "c": 8.052}, "sites": [["Ni", "9d", 0.5, 0, 0.5], ["O", "6c", 0, 0, 0.0902], ["O", "18f", 0.0491, 0.4352, 0.0258]], "relaxed_in": "r²SCAN+U (U = 2.4 eV on Ni)", "starting_structure": "a calculated one from the Open Quantum Materials Database"}, "ground_state": {"method": "r²SCAN+U", "program": "dft", "energy_above_hull_meV_per_atom": 101, "magnetic_order": "ferrimagnetic"}, "notes_on_the_results": {"notes": ["In r²SCAN+U the crystal has no gap, so any laser would be in resonance.", "Its harmonic spectrum, by frozen waves, has a mode of 273i cm⁻¹ at q = (0, 0, 3/2), so the crystal may distort at 0 K, and all of this is for the undistorted structure. With a Hubbard U, so large an imaginary mode, beside unusually noisy force constants, may mean that the electrons' calculated state is itself unstable, or nearly so, to an order of charges or orbitals that its cell or symmetry leaves out. It then doesn't show that the real crystal distorts. The numbers here are for that same state, and may be far off. r²SCAN can invent an imaginary mode in a magnetic metal: in our test it gave a stable ferromagnet (hcp Co) a large one, in two programs.", "The remaining notes are on the crystal's structure and ground state.", "The crystal comes out as a metal with its U, which suits insulators: a U favours moments, and an order of charges or orbitals that would open a gap can be missed."]}, "run_times": {"this_property": ["r²SCAN+U finite-difference Γ-point phonons with their ground state (11 atoms, 864 k-points, spin-polarised): 61 min on 16 vCPUs (AMD EPYC)."]}}